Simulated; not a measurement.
{"formula": "MnPuF6", "space_group": "Fm-3m", "property": "magnetic ground state among collinear orders", "method": {"name": "r²SCAN+U (U = 1.7 eV on Mn and 1 eV on Pu)", "program": "dft", "known_error": "On oxides and halides with a U in our tests, it told rightly whether a magnet has a net moment or is an antiferromagnet in 158 of 184, missed measured ordered moments by 0.3 μB on average, and gave an order to 10 of 11 that really have none."}, "notes": ["The moments are spins alone, and a site's is that within a sphere whose radius is about 0.4 of its atom's shortest bond.", "The values with spin–orbit coupling rest on a further run, with no atom moved and the spins started along c. All the others leave it out. A small change in an actinide's spin doesn't show that the coupling matters little.", "The moments on plutonium are the spins alone, without the orbital moment, which opposes the spin and is usually as large or larger. The real moments on plutonium, and their order, may be quite different, or they may vanish.", "In our tests on five chlorides and bromides, the gap in r²SCAN with a U was up to 1.5 eV too narrow. We have tested no fluoride, whose gap may be several eV too narrow."], "caution": "Some of these results are doubtful; see the notes after them.", "structure": {"cell": {"a": 8.512}, "sites": [["Mn", "4a", 0, 0, 0], ["Pu", "4b", 0.5, 0.5, 0.5], ["F", "24e", 0.2449, 0, 0]], "relaxed_in": "r²SCAN+U (U = 1.7 eV on Mn and 1 eV on Pu)", "starting_structure": "a calculated one from the Alexandria database"}, "values": {"magnetic_order": "ferromagnetic", "kind_of_order_is_decided_in_this_method": true, "net_moment_μB_per_formula_unit": 9.0, "magnetisation_T": 0.68, "site_moments_μB": {"Mn": 4.19, "Pu": 3.65}, "with_spin_orbit": {"sizes_of_spin_moments_μB": {"Mn": 4.2, "Pu": 3.47}, "net_spin_moment_μB_per_formula_unit": 8.85}, "without_it_on_the_same_k_points": {"sizes_of_spin_moments_μB": {"Mn": 4.19, "Pu": 3.65}, "net_spin_moment_μB_per_formula_unit": 9.0}, "list_of_orders": [{"order": "parallel spins", "energy_meV_per_magnetic_atom": 0}, {"order": "spins opposed in 1/6 of the Mn–Pu pairs at 4.26 Å and 1/3 of the Mn–Mn pairs at 6.10 Å", "energy_meV_per_magnetic_atom": 8.5}, {"order": "spins opposed in 1/3 of the Mn–Pu pairs at 4.26 Å and 2/3 of the Mn–Mn pairs at 6.10 Å", "energy_meV_per_magnetic_atom": 15.9}, {"order": "Mn opposed to Pu (spins opposed in all of the Mn–Pu pairs at 4.26 Å and none of the Mn–Mn pairs at 6.10 Å)", "energy_meV_per_magnetic_atom": 51}]}, "ground_state": {"method": "r²SCAN+U", "program": "dft", "energy_above_hull_meV_per_atom": 47}, "notes_on_the_results": {"notes": ["By their coarse meshes of k-points, the list's energies can be several meV off.", "The pairs that F bridges at over 140° are Mn–F–Pu at 4.26 Å (180°).", "This is the lowest state found from eight collinear starts. The list's distances and energies, per Mn or Pu atom, are from rougher runs with fewer k-points, on the structure relaxed from parallel spins. With the two compared states relaxed and with the full k-points, the best other state of short period (spins opposed in 1/3 of the Mn–Pu pairs at 4.26 Å and 2/3 of Mn–Mn at 6.10 Å) lies 9.9 meV per Mn or Pu atom higher. An order that turns over less often, as with two layers up and two down, or unevenly, as with one spin in four, lies closer to parallel spins, at +8.4 meV per Mn or Pu atom with the full k-points, but isn't counted as the best other state. The list leaves out further states, from +17.2 up.", "The best other state, which lay at +15.9 meV per Mn or Pu atom in the rougher runs, has relaxed into a structure that differs from the ground state's by a strain of up to 3.0% and shifts of up to 0.47 Å. A start with parallel spins that is relaxed from there reaches no clearly lower form.", "An order of the f orbitals strains the crystal by up to 2.6% and shifts atoms by up to 0.03 Å, which is averaged out in the structure that is given.", "The electrons with a U may settle in several states, and this is the lowest that a search found in this cell. The orbitals with a U have less symmetry than the starting structure, and the atoms were free to follow. An order of f orbitals can distort a crystal far more here than it really does. A run that starts from free atoms' orbitals, with high parallel spins, ends instead in another insulating state. That lies 15 meV per atom above the lowest state that a search of the orbitals finds, with both on a starting guess that a learned potential had relaxed and DFT hadn't."]}}